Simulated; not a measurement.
{"formula": "Y2ZrP3", "space_group": "I4/mmm", "property": "relaxed structure and formation energy", "method": {"name": "r²SCAN", "program": "dft", "known_error": "On compounds other than oxides and halides in our tests, it missed measured formation enthalpies by 0.06 eV per atom and volumes by 1.6% on average. Its competing phases and elements may have used any of our builds. Put on one zero, their energies agreed within 0.13 meV per atom in nine of ten, but about one magnetic run in fifty ended in another state."}, "notes": ["A learned potential took the relaxation's first steps, and DFT finished it. No distortion of lower symmetry was looked for, except any that an order of spins or orbitals brings, so the crystal may be unstable against one.", "The hull is built from a list of measured and predicted phases of these elements, in the same method. Most of those were relaxed by a learned potential and then loosely by DFT, which in a few left the potential's cell as it was.", "In our tests the cohesive energies of 22 transition metals missed by 0.4 eV per atom on average, and a compound carries its elements' errors in proportion.", "The states at the Fermi level are averaged over about 0.1 eV.", "A label such as P1 counts that element's sites, in the structure's order.", "The formation energy is relative to hcp Y (ferromagnetic in r²SCAN, unlike the real metal; the moments lower that metal by about 40 meV per Y atom), ω-Zr (lower in r²SCAN than its usual form) and black P (measured enthalpies usually start from red P or else from white P, which lies higher).", "Our list of phases has no other structure of this formula, so none was compared."], "values": {"formation_energy_eV_per_atom": -1.726, "energy_above_hull_meV_per_atom": 41, "cohesive_energy_eV_per_atom": 5.74, "band_gap_eV": 0.0, "states_at_fermi_level_per_eV_per_atom": 0.25, "unenhanced_sommerfeld_coefficient_mJ_per_K2_per_mol_of_atoms": 0.6, "density_g_per_cm3": 4.72, "volume_Å3_per_atom": 21.21, "magnetic_order": "none", "dimensions_of_bonding": 3, "is_polar": false, "nearest_neighbours_Å": {"Zr–P": 2.68, "Y–P": 2.76}, "neighbours": {"Y": "6 P (1 at 2.76, 4 at 2.77 and 1 at 2.85 Å) [YP₆ octahedron]", "Zr": "6 P (2 at 2.68 and 4 at 2.77 Å) [ZrP₆ octahedron]", "P1": "2 Y at 2.76 Å and 4 Zr at 2.77 Å", "P2": "1 Zr at 2.68 Å and 5 Y (4 at 2.77 and 1 at 2.85 Å)"}, "shortest_distances_of_other_pairs_Å": {"Y–Zr": 3.91, "Y–Y": 3.91, "Zr–Zr": 3.92}, "lowest_mixture_of_other_formulas": [{"formula": "YP", "space_group": "Fm-3m", "share_of_atoms": 0.667, "formation_energy_eV_per_atom": -1.872, "structure_is_from": "the Materials Project"}, {"formula": "ZrP", "space_group": "P6_3/mmc", "share_of_atoms": 0.333, "formation_energy_eV_per_atom": -1.557, "structure_is_from": "the Materials Project"}], "energy_above_that_mixture_meV_per_atom": 41}, "structure": {"cell": {"a": 3.92, "c": 16.563}, "sites": [["Y", "4e", 0, 0, 0.3335], ["Zr", "2a", 0, 0, 0], ["P", "2b", 0, 0, 0.5], ["P", "4e", 0, 0, 0.1615]], "relaxed_in": "r²SCAN", "before_relaxation": {"source": "a calculated one from the Alexandria database", "space_group": "I4/mmm", "cell": {"a": 3.92, "c": 16.566}, "sites": [["Y", "4e", 0, 0, 0.3335], ["Zr", "2a", 0, 0, 0], ["P", "2b", 0, 0, 0.5], ["P", "4e", 0, 0, 0.1618]]}}, "notes_on_the_results": {"notes": ["Through its 6 P, Y shares edges with 8 Y and 4 Zr, and corners with 5 Y (Y–P–Y 177 to 180°) and 1 Zr. Through its 6 P, Zr shares edges with 8 Y and 4 Zr, and corners with 2 Y and 4 Zr (Zr–P–Zr 180°).", "No lower state came from starting with parallel or opposed spins."]}, "run_times": {"relaxation_and_ground_state": ["The learned potential PET-MAD, first guess at the structure, which DFT may not use (6 atoms): 10 s on 4 vCPUs (AMD EPYC).", "r²SCAN single point, 10 runs: from 4 s (6 atoms, 392 k-points, light settings) to 13 s (12 atoms, 196 k-points, spin-polarised, light settings) on 4 vCPUs (AMD EPYC), summing to 84 s.", "r²SCAN single point, 2 runs (12 atoms, spin-polarised, light settings): 7 s (200 k-points) and 13 s (288 k-points) on 16 vCPUs (AMD EPYC).", "r²SCAN relaxation (6 atoms, 400 k-points, 5 steps): 13 s on 4 vCPUs (AMD EPYC).", "r²SCAN single point with band energies (6 atoms, 400 k-points, bands at 157 k-points): 15 s on 4 vCPUs (AMD EPYC).", "Together these used 13 vCPU-minutes."]}}